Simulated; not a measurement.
{"formula": "SrAu6Ga", "space_group": "R-3m", "property": "Mössbauer parameters", "of": {"nucleus": "197Au"}, "method": {"name": "r²SCAN", "program": "dft", "known_error": "Those of linear gold(I) were 11 to 38% too small, and those of square-planar gold(III) up to 1.9 mm/s off, most of all where the measured one is near zero."}, "notes": ["Spin–orbit coupling is left out, which can move the gradients at and beside Au. In our tests it moved some heavy elements' by next to nothing, and Bi's in Bi₂Se₃ by over half.", "The line was fitted to shifts from −1.47 to +2.45 mm/s, so one outside that range may be further off."], "structure": {"cell": {"a": 6.944, "c": 12.611}, "sites": [["Sr", "3a", 0, 0, 0], ["Au", "18h", 0.1313, 0.8687, 0.2275], ["Ga", "3b", 0, 0, 0.5]], "relaxed_in": "r²SCAN", "starting_structure": "a calculated one from the Alexandria database"}, "values": {"sites": {"Au": {"isomer_shift_mm_per_s": null, "quadrupole_splitting_mm_per_s": -1.78, "Vzz_1e21_V_per_m2": -16.1, "asymmetry": 0.51, "Vzz_axis": "towards a neighbouring Ga"}}}, "ground_state": {"method": "r²SCAN", "program": "dft", "energy_above_hull_meV_per_atom": 60, "magnetic_order": "none"}, "notes_on_the_results": {"notes": ["The parameters are for atoms at rest. Velocities are for the γ ray of 77.3 keV. The splitting has the sign of eQVzz, for the ground level's tabulated quadrupole moment Q of +547 mb (Stone, IAEA, INDC(NDS)-0833, 2021).", "At Au the isomer shift comes out as +2.86 mm/s.", "By Löwdin's projections in the DFT code, Au's d orbitals hold 9.72 electrons, and dxy + dx²−y² − (dxz + dyz)/2 − dz² is +0.08, with z along the axis of Vzz. These counts move charge from anions to cations, so they compare only between sites with like neighbours, and to about 0.03 electron. A positive imbalance makes Vzz more positive, but uneven p orbitals, which aren't counted, often outweigh it.", "The isomer shift is against a source in Pt, from the density at the nucleus by a straight line that is fitted to the measured shifts of 12 sites. It misses those by nearly a fifth of their range, so the shift isn't given as a value."]}, "run_times": {"this_property": ["r²SCAN single point with electric field gradients (8 atoms, 14×14×14 k-mesh): 1.9 min on 4 vCPUs (Intel Xeon).", "r²SCAN single point with electric field gradients on a coarser k-mesh as a check (8 atoms, 11×11×11 k-mesh): 39 s on 4 vCPUs (Intel Xeon).", "r²SCAN single point (8 atoms, 576 k-points): 26 s on 4 vCPUs (AMD EPYC).", "Together these used 12 vCPU-minutes."]}}